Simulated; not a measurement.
{"formula": "W4O10(PO4)", "space_group": "P2_12_12_1", "property": "surface energy and work function", "of": {"face": "(0 1 0)", "terminations": ["WO5 (out of W3O9), with W2O10P2 at 1.01 Å beneath it as cut", "W2O4 (out of W3O9), with W3O9 at 1.05 Å and W2O10P2 at 2.14 Å beneath it as cut"]}, "method": {"name": "r²SCAN on a slab", "program": "dft", "known_error": "In our r²SCAN tests, work functions were 0.2 eV too low on average and up to 0.7 (37 faces of 16 crystals), and five elements' mean surface energies within 21% of measurement; compounds' are untested."}, "notes": ["The surface stress is rough: in our test on one face of a metal, it went from 0.8 to 1.9 N/m with the mesh and the thickness.", "The cut shares one plane's atoms unevenly between the two sides, and a face that ends in a whole plane can have very different values.", "The cut breaks 10.7 W–O (1.81 to 2.03 Å) and 0.6 P–O (1.52 Å) bonds per nm², for the two new faces together.", "The slab's two sides differ, so its energy and stress are their means, and any pair of numbers is in the order of the terminations.", "The slab's atoms weren't shaken in DFT, so any distortion that orders the orbitals at the face may have been missed. In our tests with a U on six faces whose ions have a choice of orbitals, shaking lowered two surface energies, by 12 and 23%.", "The slab is bare and stoichiometric. A learned potential (PET-OMat) chose its cut and starting positions, from which r²SCAN relaxed it, with its middle held. A reconstruction may have been missed, and no other thickness was tried.", "The values leave out spin–orbit coupling."], "caution": "Some of these results are doubtful; see the notes after them.", "values": {"mean_surface_energy_J_per_m2": 1.87, "work_function_eV": [7.44, 6.24], "mean_tensile_surface_stress_averaged_over_directions_N_per_m": -1.4, "outer_atoms_move_out_from_slab_middle_A": [{"O": {"least": -1.52, "greatest": 0.41}, "W": -0.52}, {"O": {"least": -0.47, "greatest": 0.44}, "W": {"least": -0.88, "greatest": -0.69}}]}, "structure": {"cell": {"a": 5.322, "b": 6.578, "c": 29.823}, "sites": [["W", "4a", 0.2423, 0.0722, 0.3721], ["W", "4a", 0.2443, 0.413, 0.4744], ["W", "4a", 0.2454, 0.09, 0.6783], ["W", "4a", 0.2464, 0.7552, 0.5754], ["P", "4a", 0.2358, 0.7174, 0.2866], ["O", "4a", 0.0159, 0.2624, 0.3392], ["O", "4a", 0.0201, 0.2703, 0.6555], ["O", "4a", 0.0177, 0.1118, 0.2079], ["O", "4a", 0.0215, 0.9343, 0.549], ["O", "4a", 0.0223, 0.6018, 0.4455], ["O", "4a", 0.033, 0.1036, 0.8975], ["O", "4a", 0.0324, 0.768, 0.0027], ["O", "4a", 0.0328, 0.4314, 0.108], ["O", "4a", 0.0462, 0.4227, 0.7984], ["O", "4a", 0.2363, 0.2213, 0.7373], ["O", "4a", 0.2464, 0.9253, 0.6292], ["O", "4a", 0.2443, 0.5813, 0.5263], ["O", "4a", 0.244, 0.2467, 0.4205], ["O", "4a", 0.2553, 0.0899, 0.8155]], "relaxed_in": "r²SCAN", "starting_structure": "a measured one from the Crystallography Open Database", "slab": {"atoms": 152, "thickness_A": 13.2, "surface_cell": {"a": 5.32, "b": 29.82, "gamma": 90.0}}}, "ground_state": {"method": "r²SCAN", "program": "dft", "energy_above_hull_meV_per_atom": 0, "magnetic_order": "none"}, "notes_on_the_results": {"notes": ["Relaxing moves O atoms by up to 1.8 Å, so the values are of a face that has rearranged, and may no longer end as it was cut.", "In r²SCAN+U (U = 3 eV on W) the crystal is a metal. Here it's relaxed and cut without the U, which our slabs keep only for closed shells, or for magnets with a clear gap. The slab's d or f electrons may still have settled in other orbitals than the crystal's, which isn't checked directly.", "Another cut of this face gives 1.82 J/m², as the mean of its two sides.", "The remaining notes are on the crystal's structure and ground state.", "The ground state's Fermi level lies about 0.4 eV above a gap of about 1.5 eV, with 4 electrons between them for every 76 atoms."]}, "run_times": {"this_property": ["The learned potential PET-OMat, first guess at the structure, which DFT may not use (76 atoms): 20 s on 4 vCPUs (AMD EPYC).", "The learned potential PET-OMat, screening and relaxations of candidate slabs, 6 runs: from 9 s (at most 112 atoms) to 34 min (at most 200 atoms, 6 faces) on 16 vCPUs, summing to 62 min.", "r²SCAN relaxation in a fixed cell, 4 runs (cell with vacuum): from 5.2 min (76 atoms, 42 k-points, 9 steps) to 40 min (152 atoms, 14 k-points, 16 steps) on 16 vCPUs (Intel Xeon), summing to 91 min.", "r²SCAN single point, 7 runs: from 4.0 min (76 atoms, 99 k-points, cell with vacuum) to 21 min (152 atoms, 22 k-points, cell with vacuum) on 16 vCPUs (Intel Xeon), summing to 63 min.", "Together these used 57 vCPU-hours.", "These runs were for 4 cuts of its faces together."]}}